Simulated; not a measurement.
{"formula": "Sc2GeTe4", "space_group": "C2/m", "property": "point defect", "of": {"defect": "Zr on Sc's site"}, "method": {"name": "r²SCAN+rVV10 supercell at one k-point, searched from several starting structures in PBEsol, corrected for its size, and set against HSE06's band edges", "program": "VASP 6.6.1, with our DFT code for the band edges and the permittivity, and pydefect 0.10.1 for the correction"}, "notes": ["Charges from +1 to −3 were calculated, in a supercell of 56 atoms whose images lie 11.0 Å apart. There, at one mean-value k-point, away from Γ, VASP relaxed 21 defect structures with PBEsol, and then, with r²SCAN+rVV10, the best at each charge that the defect held. A relaxation stops, often at its first step in the second functional, once it is predicted to gain under 4 meV more in the first or 8 meV in the second, and that gain is counted. One that runs out of steps may have up to 50 meV left. The size correction (after Kumagai and Oba) uses a static permittivity of 24 to 72 by axis.", "Where Zr has a partly filled d or f shell, its levels are less sure, since r²SCAN misplaces such a shell.", "The remaining notes are on the crystal's structure and ground state.", "With spin–orbit coupling a gap in r²SCAN+rVV10 is usually too narrow, so it needn't be nearer the real one than the gap without."], "caution": "Some of these results are doubtful; see the notes after them.", "structure": {"cell": {"a": 15.418, "b": 4.139, "c": 7.21, "beta": 116.27}, "sites": [["Sc", "4i", 0.2596, 0, 0.2782], ["Ge", "2a", 0, 0, 0], ["Te", "4i", 0.1211, 0, 0.4554], ["Te", "4i", 0.3653, 0, 0.0242]], "relaxed_in": "r²SCAN+rVV10", "starting_structure": "a calculated one from the Alexandria database"}, "values": {"host_band_gap_eV": 0.8, "stable_charges": [1, 0], "transition_levels": [{"charges": "+1/0", "above_valence_band_eV": 0.76, "below_conduction_band_eV": 0.04}], "formation_energy_with_fermi_level_at_valence_band_top_eV": {"+1": 0.18, "0": 0.94, "-1": 1.85, "-2": 2.78, "-3": 4.06}, "formation_energy_with_fermi_level_in_mid_gap_eV": 0.58, "growth_for_these_energies": {"favours_the_defect": "most", "chemical_potentials_from_elements_at_0_K_eV": {"Zr": -3.06, "Sc": -3.4}, "in_equilibrium_with": ["the phases into which the crystal would decompose, in its place", "elemental Ge", "solid GeTe from Alexandria", "solid Sc₂Te₃ from the Materials Project", "solid ZrGeTe₄ from the Materials Project"]}, "unpaired_electrons": {"+1": 0, "0": 1}}, "ground_state": {"method": "r²SCAN+rVV10", "program": "our DFT code", "energy_above_hull_meV_per_atom": 52, "magnetic_order": "none"}, "notes_on_the_results": {"notes": ["Aligned by the mean electrostatic potential, HSE06's valence-band top lies 0.12 eV below r²SCAN+rVV10's, and its conduction-band bottom 0.21 eV above r²SCAN+rVV10's, whose gap is 0.47 eV with the supercell's settings. These values leave out spin–orbit coupling, which narrows the ground state's gap by 0.12 eV. Unless it is said below, a deep level stays put while those edges move, so its depth changes by that edge's shift.", "No negative state was found to be stable in the gap (though the crossing (0/−1) lies only 0.12 eV inside the conduction band).", "At a charge of +1, it has 6 Te at 2.84 to 3.02 Å, where Sc had 6 Te at 2.87 to 3.00 Å. At a charge of 0, with one unpaired electron and 44% of the atoms' spin on one Zr, it has 6 Te at 2.86 to 3.02 Å, where Sc had 6 Te at 2.87 to 3.00 Å.", "These energies put the crystal 52 meV per atom above its competing phases of other formulas, so it is taken as level with them, which narrows the chemical potentials' range or fixes them.", "No growth is in equilibrium with so unstable a crystal. Its own atoms' chemical potentials are on average 0.05 eV higher than those that are used, and one element's may be many times that, which would shift the formation energies, but not the levels.", "At a charge of −3, where it isn't stable, the last carriers may be the band's own, which only so small a cell holds near the defect. Only the nearest neighbours are listed, so longer bonds may be left out.", "The remaining notes are on the crystal's structure and ground state.", "In r²SCAN+rVV10, a gap as narrow as this crystal's is often half the real one, or less."], "on_the_method": {"known_error": "Twenty donors' levels were 0.15 eV from measured ones on average, but the seven deeper than 0.1 eV were 0.4 off and the worst 1.4; formation energies were 0.5 eV off for Schottky and Frenkel pairs, nearly all in halides, and a like calculation of neutral oxygen vacancies was 0.8 eV off."}}, "run_times": {"this_property": ["Our DFT code, r²SCAN single point, 2 runs (7 atoms): 8 s (48 k-points) and 14 s (200 k-points) on 4 vCPUs.", "Our DFT code, r²SCAN single point with band energies, 3 runs (7 atoms, 135 k-points): from 15 s (bands at 205 k-points) to 39 s (bands at 52 k-points) on 4 vCPUs, summing to 74 s.", "Our DFT code, HSE06 single point with band energies (7 atoms, 80 k-points, bands at 5 k-points): 1.9 min on 16 vCPUs (AMD EPYC).", "Our DFT code, r²SCAN single point with band energies (7 atoms, 108 k-points, bands at 4 k-points): 11 s on 4 vCPUs (AMD EPYC).", "Our DFT code, r²SCAN DFPT Γ-point phonons, permittivity and Born charges with their ground state (7 atoms, 135 k-points, 525-point k-mesh for the density and further k-points of its own for the field's response): 1.7 min on 16 vCPUs (Intel Xeon).", "pydefect, finite-size charge corrections, 23 runs: 2 to 3 s each on 4 vCPUs (AMD EPYC), summing to 51 s.", "Its runs, timed or not, include those on the perfect crystal, and any on an element, but not those behind its hull of competing phases."]}}